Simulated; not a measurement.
{"formula": "NbClF8", "space_group": "Pcca", "property": "spin–orbit splittings at the band edges", "method": {"name": "r²SCAN with spin–orbit coupling", "program": "dft", "known_error": "In our tests on 11 semiconductors with no atom heavier than tellurium, r²SCAN's split-off energies were typically 5% under the measured ones (in Carrier and Wei, arXiv:cond-mat/0403409), while its gaps are usually too narrow, and its spin splittings have had only one test against measurement (Sakano et al., arXiv:1205.3005)."}, "notes": ["The bands, and so the gap, were made self-consistent with spin–orbit coupling, with no atom moved.", "The crystal has an inversion, which with time reversal keeps every level twofold, so no band's spins are split.", "Coordinates of k are in the reciprocal axes of the conventional cell.", "The remaining notes are on the crystal's structure and ground state.", "In a crystal of molecules, the gap in r²SCAN+rVV10 was typically 35 to 45% narrower than by G₀W₀ in our tests."], "values": {"r²SCAN_gap_without_the_coupling_eV": 3.98, "r²SCAN_gap_with_the_coupling_eV": 3.98, "valence_top_at": "zone-boundary point k = (0, 0.5, 0)", "conduction_bottom_at": "zone-boundary point k = (0, 0.5, 0)", "valence_spin_splitting_meV": 0, "valence_spin_splitting_coefficient_α_eV_Å": 0, "conduction_spin_splitting_meV": 0, "conduction_spin_splitting_coefficient_α_eV_Å": 0}, "structure": {"cell": {"a": 9.671, "b": 5.774, "c": 10.319}, "sites": [["Nb", "4c", 0, 0.398, 0.25], ["Cl", "4d", 0.25, 0, 0.0337], ["F", "8f", 0.1007, 0.3702, 0.4054], ["F", "8f", 0.1168, 0.1441, 0.1805], ["F", "8f", 0.1206, 0.3806, 0.685], ["F", "8f", 0.1478, 0.1121, 0.9285]], "relaxed_in": "r²SCAN+rVV10", "starting_structure": "a measured one from the Crystallography Open Database"}, "ground_state": {"method": "r²SCAN+rVV10", "program": "dft", "energy_above_hull_meV_per_atom": 0, "magnetic_order": "none"}, "notes_on_the_results": {"notes": ["Without the coupling, neither edge is a threefold level that lies clear of the other bands, so no split-off energy is given.", "The remaining notes are on the crystal's structure and ground state.", "Its volume ends 5% smaller than in the measured structure from which it began. The calculation leaves out thermal and zero-point expansion."]}, "run_times": {"this_property": ["r²SCAN single point, 2 runs (40 atoms): 17 s (16 k-points) and 34 s (72 k-points) on 4 vCPUs (Intel Xeon).", "r²SCAN single point with band energies, 3 runs (40 atoms, 16 k-points): from 28 s (bands at 7 k-points) to 64 s (bands at 13 k-points) on 4 vCPUs (Intel Xeon), summing to 2.6 min.", "r²SCAN+SOC single point with band energies (40 atoms, 16 k-points, with a search for the band edges over many further k-points): 18 s on 16 vCPUs (AMD EPYC).", "Together these used 18 vCPU-minutes."]}}